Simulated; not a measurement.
{"formula": "Sc3Ni2Si3", "space_group": "Cmcm", "property": "plasma frequency and Fermi velocity", "method": {"name": "r²SCAN", "program": "The DFT code and BoltzTraP2 26.3.1", "known_error": "In our tests on 28 metals, its plasma frequencies missed the measured ones by 13% in the median and were mostly too high, most of all in the magnets Fe and FeSn, at 1.7 and 2.6 times the measured."}, "notes": ["BoltzTraP2 interpolated the bands from 380 irreducible k-points. The sums over the Fermi surface are at 300 K, without spin–orbit coupling. The plasma frequency is Drude's, unscreened. All electrons are taken to have one mean free path λ, which isn't calculated. Correlations that make electrons heavier are left out."], "structure": {"cell": {"a": 3.967, "b": 9.63, "c": 13.076}, "sites": [["Sc", "4c", 0, 0.1379, 0.25], ["Sc", "8f", 0, 0.4159, 0.111], ["Ni", "8f", 0, 0.2926, 0.5963], ["Si", "4c", 0, 0.8387, 0.25], ["Si", "8f", 0, 0.1175, 0.0389]], "relaxed_in": "r²SCAN", "starting_structure": "a measured one from the Crystallography Open Database"}, "values": {"plasma_frequency_eV": 2.62, "rms_fermi_velocity_1e5_m_per_s": 3.69, "resistivity_times_mean_free_path_1e-16_ohm_m2": 28.0, "lowest_plasma_frequency_eV": 1.95, "highest_plasma_frequency_eV": 3.0, "resistivity_times_mean_free_path_along_best_axis_1e-16_ohm_m2": 22.8, "resistivity_times_mean_free_path_along_worst_axis_1e-16_ohm_m2": 45.9}, "ground_state": {"method": "r²SCAN", "program": "dft", "energy_above_hull_meV_per_atom": 0, "magnetic_order": "none"}, "notes_on_the_results": {"notes": ["The plasma frequency is 3.00 eV along a, 2.79 along b and 1.95 along c, with a root mean square of 2.62.", "The resistivity times λ is 22.8 × 10⁻¹⁶ Ω m² along a, 24.1 along b and 45.9 along c, with a harmonic mean of 28.0."]}, "run_times": {"this_property": ["r²SCAN single point with band energies, 5 runs (16 atoms, 160 k-points): from 11 s (bands at 60 k-points) to 25 s (bands at 320 k-points) on 16 vCPUs, summing to 96 s.", "BoltzTraP2, band interpolation and Boltzmann transport, 3 runs (16 atoms, 10 bands): from 4 s (60 irreducible k-points) to 6 s (380 irreducible k-points) on 4 vCPUs (AMD EPYC), summing to 14 s.", "Together these used 27 vCPU-minutes."]}}